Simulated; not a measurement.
{"formula": "RhTeCl", "space_group": "C2/m", "property": "lattice thermal conductivity", "of": {"temperature_K": 600}, "method": {"name": "the phonons' Boltzmann equation with three-phonon, four-phonon and isotope scattering, and wave-like tunnelling between branches, on forces from r²SCAN+rVV10", "program": "The DFT code, phono3py 4.13 and FourPhonon 1.3, with our own scripts for the force constants", "known_error": "In our test of r²SCAN+rVV10 near 300 K on 14 crystals of layers or chains, and none of molecules, it was typically a factor of 1.4 from the measured value, and mostly too high."}, "notes": ["The crystal is taken as perfectly ordered, and any mixing of its elements on one kind of site, as in a solid solution, would usually lower the conductivity, and greatly if their masses differ widely.", "The conductivity is a mean over directions, for the perfect lattice as it is at 0 K, whether or not that survives to this temperature.", "The force constants were fitted to the forces in 244 randomly displaced supercells, with Born charges found by perturbation theory with r²SCAN.", "Across weak bonds the value is the least sure: in three layered crystals, other random supercells moved it by 11 to 24%, and the ratio of the best direction to the worst by up to 37%.", "The strongest bonds set the cubic forces' share, which says little of a loosely held atom.", "The carriers' medians are weighted by the heat that each mode carries, and that of the free path needn't be the product of the other two. These medians follow whichever modes still carry the heat, so more scattering can raise them.", "The carriers' speed along a direction is only its part that way, and the figures that name no direction are of the mean.", "Branches are counted from the lowest at each wavevector.", "The phonons' mesh has 2,090 wavevectors, and a listed mode's share of the heat is that of all its equivalent wavevectors together. The modes nearest Γ also stand for the longer waves that the mesh misses, so their shares, and those of the lowest frequencies, depend on the mesh.", "Tunnelling between branches is in the conductivity, and is left out of the shares of the heat and of the medians.", "The grains' walls are taken to scatter every phonon. The values by axis within one grain include tunnelling.", "Wavevectors q are in the reciprocal axes of the conventional cell.", "The values leave out spin–orbit coupling."], "caution": "The crystal's structure or ground state is in some doubt; see the notes after the results.", "structure": {"cell": {"a": 13.031, "b": 3.665, "c": 6.661, "beta": 118.63}, "sites": [["Rh", "4i", 0.2485, 0, 0.2532], ["Te", "4i", 0.3664, 0, 0.0348], ["Cl", "4i", 0.1316, 0, 0.464]], "relaxed_in": "r²SCAN+rVV10", "starting_structure": "a calculated one from the Materials Project"}, "values": {"conductivity_W_per_m_K": 4.3, "conductivity_by_axis_W_per_m_K": {"a": 1.5, "b": 7.6, "c": 4.7}, "principal_conductivities_W_per_m_K": [0.54, 4.7, 7.6], "isotopically_pure_conductivity_W_per_m_K": 4.3, "conductivity_in_100_nm_grains_W_per_m_K": 3.3, "conductivity_by_axis_within_one_100_nm_grain_W_per_m_K": {"a": 1.1, "b": 6.0, "c": 3.5}, "frequency_below_which_heat_is_carried_in_100_nm_grains_cm-1": {"50%": 60, "90%": 107}, "percent_of_heat_by_the_lowest_three_branches_in_100_nm_grains": 75, "lattice_thermal_diffusivity_mm2_per_s": 2.4, "isochoric_heat_capacity_MJ_per_m3_K": 1.75, "heat_carriers": {"median_free_path_nm": 18, "median_speed_km_per_s": 2.0, "median_lifetime_ps": 7.9, "percent_of_heat_capacity_that_carries_half_the_heat": 4.4}, "heat_carriers_along_the_best_direction": {"median_speed_km_per_s": 1.8, "median_lifetime_ps": 7.5, "percent_of_heat_capacity_that_carries_half_the_heat": 3.7}, "heat_carriers_along_the_worst_direction": {"median_speed_km_per_s": 0.76, "median_lifetime_ps": 15, "percent_of_heat_capacity_that_carries_half_the_heat": 0.53}, "frequency_below_which_heat_is_carried_cm-1": {"50%": 56, "90%": 100}, "percent_of_heat_by_frequency_cm-1": {"0 to 20": 11, "20 to 40": 20, "40 to 60": 26, "60 to 80": 21, "80 to 100": 11, "100 to 120": 4, "120 to 140": 3, "over 140": 3}, "percent_of_heat_by_branch": {"1": 22, "2": 25, "3": 32, "4": 9, "5": 7, "6": 2, "7 to 18": 3}, "modes_that_carry_the_most_heat": [{"branch": 3, "at": "q = (0, 1/19, 0)", "equivalent_wavevectors": 2, "frequency_cm-1": 19, "speed_km_per_s": 4.0, "lifetime_ps": 100, "percent_of_heat": 2.1}, {"branch": 3, "at": "q = (0, 0, 1/11)", "equivalent_wavevectors": 2, "frequency_cm-1": 19, "speed_km_per_s": 4.0, "lifetime_ps": 69, "percent_of_heat": 1.5}, {"branch": 2, "at": "q = (0, 1/19, 1/11)", "equivalent_wavevectors": 4, "frequency_cm-1": 15, "speed_km_per_s": 2.4, "lifetime_ps": 98, "percent_of_heat": 1.3}, {"branch": 3, "at": "q = (1/5, 1/19, −1/11)", "equivalent_wavevectors": 4, "frequency_cm-1": 26, "speed_km_per_s": 3.9, "lifetime_ps": 34, "percent_of_heat": 1.2}, {"branch": 3, "at": "q = (0, 1/19, 1/11)", "equivalent_wavevectors": 4, "frequency_cm-1": 27, "speed_km_per_s": 3.9, "lifetime_ps": 26, "percent_of_heat": 0.9}, {"branch": 3, "at": "q = (1/5, 1/19, 0)", "equivalent_wavevectors": 4, "frequency_cm-1": 22, "speed_km_per_s": 3.6, "lifetime_ps": 29, "percent_of_heat": 0.9}, {"branch": 3, "at": "q = (1/5, 0, −1/11)", "equivalent_wavevectors": 2, "frequency_cm-1": 21, "speed_km_per_s": 4.0, "lifetime_ps": 35, "percent_of_heat": 0.8}, {"branch": 2, "at": "q = (1/5, 1/19, −1/11)", "equivalent_wavevectors": 4, "frequency_cm-1": 17, "speed_km_per_s": 2.4, "lifetime_ps": 48, "percent_of_heat": 0.7}], "heat_capacity_weighted_anharmonic_linewidth_percent_of_frequency": 2.3, "cubic_forces_at_classical_thermal_displacements_percent_of_harmonic": 23, "four_phonon_percent_of_heat_carrying_phonons_scattering": 8, "tunnelling_percent_of_conductivity": 2}, "ground_state": {"method": "r²SCAN+rVV10", "program": "dft", "energy_above_hull_meV_per_atom": 0, "magnetic_order": "none"}, "notes_on_the_results": {"notes": ["The direction of the lowest principal value lies along the normal to b and c.", "The conductivity would be 11% higher without four-phonon scattering, and 9% lower in the relaxation-time approximation.", "Our own correction for the longest sound waves, which phono3py's mesh samples poorly, gives 5% of the conductivity.", "By the fitted force constants, the lowest optical mode at Γ is 83 cm⁻¹, with 50% of its kinetic energy on Te and 42% on Rh; and the lowest mode of the waves that double the cell, at the zone-boundary point q = (1, 0, 0), is 24 cm⁻¹, moving the atoms mostly along b, with 50% of its kinetic energy on Te and 40% on Rh. Under 40 cm⁻¹ the fit can be off by tens of cm⁻¹, and can hide a weak instability. A mode can be low because its atoms are heavy, so these shares needn't show which atom is held most loosely.", "A separate calculation of its harmonic spectrum, by frozen waves, found no imaginary mode at its own wavevectors.", "The remaining notes are on the crystal's structure and ground state.", "In our tests on compounds of Rh, Ir, Pd, Pt or Au with oxygen or a halogen, so narrow a gap in r²SCAN+rVV10 was typically 45 to 65% narrower than HSE06's, which may itself be too wide."]}, "run_times": {"this_property": ["Drawing of randomly displaced supercells: 1 s on 4 vCPUs (Intel Xeon).", "r²SCAN+rVV10 single point, 122 runs: from 5 s (24 atoms, 15 k-points) to 23 s (30 atoms, 32 k-points) on 16 vCPUs (AMD EPYC), summing to 19 min.", "r²SCAN+rVV10 single point, 126 runs: from 12 s (18 atoms, 12 k-points) to 28 s (24 atoms, 12 k-points) on 4 vCPUs (AMD EPYC), summing to 38 min.", "r²SCAN DFPT permittivity and Born charges with their ground state (6 atoms, 200 k-points, further k-points of its own for the field's response): 39 s on 16 vCPUs (AMD EPYC).", "phono3py and FourPhonon, phonon Boltzmann transport with three-phonon scattering and randomly sampled four-phonon processes, after a fit of force constants to given forces (6 atoms, 2,090 three-phonon q-points): 5.6 min on 16 vCPUs (AMD EPYC).", "Together these used 9.4 vCPU-hours."]}}